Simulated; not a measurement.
{"step": "Al(C2H5)* → Al* + C2H5*", "face": "NiAl(110)", "about": "Part of a network of reactions for the thermal atomic layer deposition of NiAl on itself. The slab was cut from the crystal at rev-vdW-DF2's lattice (a = 2.881 Å), and is 6.2 Å thick, with its lowest 50% of atoms held and Al and Ni outermost. In rev-vdW-DF2 it had the lowest surface energy of 8 endings of 5 low-index faces that aren't polar, each in its smallest cell, at chemical potentials midway between those of the film's equilibria with its two neighbouring solids. In rev-vdW-DF2's tests of this slab with Cl, CO and an adatom, a finer k-mesh than the energies' moved an energy of adsorption by up to 0.02 eV (1.2%), a wider cell (where the site was the same) by 0.01 eV (1.1%), and more held layers by 0.04 eV (2.9%), where the percentages are of those energies' mean size.", "method": "Plane-wave PAW DFT in our DFT code. rev-vdW-DF2 made the structures and vibrations, from starts that learned potentials proposed, and r²SCAN+rVV10, optB88-vdW and RPBE are single points on those structures. optB88-vdW is close kin to rev-vdW-DF2, so their agreement shows little, and RPBE has no dispersion, so it binds large fragments too weakly. A star marks what is adsorbed. Each fragment is alone in its cell on a clean face, where a film that grows is crowded and rough. Energies are electronic, with no zero-point energy unless they say so. The slab is Al32Ni32, with its lowest 32 atoms held, in a cell of 0.94 nm² by 25 Å, with a dipole correction. Its k-mesh is 2×2 shifted for structures and 3×3 for energies, which are extrapolated from a Gaussian smearing of 0.2 eV. Each energy had a search for lower electronic states. rev-vdW-DF2's also tested for a magnet, and the other methods have spin only where it found one. Wavenumbers are with the slab held still, so by the reduced mass the stretch of a bond to one of its atoms is too low, by up to about half where that atom is much the lighter. Reactants and products are each at their lowest found, and apart, from runs that aren't among those timed here. Atoms count as bonded within 1.22 times the sum of their covalent radii plus 0.1 Å, and hollows of different stacking aren't told apart.", "search": "The learned potential PET-MAD began 18 scans and 40 guesses with the bonds half made, and refined the lowest, which it also tried at 24 other places. Another learned potential climbed from 32 copies of the lowest tops. DFT tried 2 of the lowest paths, and a lower one may exist. Moves between sites and conformers are taken to be faster than the step. One calculator jumped between all these structures, which is the likely cause of any warning on its trajectory's energy.", "known_errors": ["Against 15 barriers of small molecules on Ru, Rh, Ir and NiAl, derived from measurements (three are those of functionals that match molecular beams, one of them RPBE), the mean absolute error was 0.41 eV (46% of the mean size) in rev-vdW-DF2, 0.50 (55%) in r²SCAN+rVV10, 0.35 (39%) in optB88-vdW and 0.16 (18%) in RPBE. On average rev-vdW-DF2 put the 7 from the gas 0.56 eV (77%) too low, the 5 splittings on the surface 0.29 eV (31%) too low and the 3 recombinations 0.28 eV (22%) too high. In rev-vdW-DF2, 29 differences between them of over 0.2 eV (0.87 on average) were 58% off, and 86% had the right sign. So rev-vdW-DF2 missed our pass mark (0.2 eV and 25%, with differences under 50% off and 85% right in sign). RPBE met it. Trends between faces are barely tested. No measured case had a halogen, a precursor or a large ligand, or was on Mo or a silicide.", "In all 26 whole reactions that were checked against tabulated enthalpies (of metal halides, carbonyls and RuO₄), all four methods put the way from the gaseous precursor to the film too far uphill, by a mean 1.6 to 1.9 eV a molecule (47% to 57% of the mean size). Their spread doesn't show this error, and how it's shared among the steps is unknown.", "A random 162 steps were searched again on PET-MAD alone, about three times as hard and from another seed. In rev-vdW-DF2 its top was over 0.1 eV lower (about 14% of a typical barrier) in 24, and that much higher in 11. Only 10 of the lower ones were converged saddles that lead to the products, and those were at most 0.5 eV lower.", "As a test of the program alone, VASP made r²SCAN+rVV10 single points on the same structures for 1099 steps of smaller fragments without spin. Its barriers differed from our DFT code's by a mean 0.004 eV (0.6% of their mean size), and by at most 0.03."], "outcome": "The top is a saddle that was converged on DFT's forces, with a negative curvature along its mode. DFT relaxations from its two sides gave the structures before and after it. Those could stop at 0.05 eV/Å, so either may be a shelf and no true minimum.", "top_above_the_reactants_eV": {"rev-vdW-DF2": 1.41, "r²SCAN+rVV10": 1.6, "optB88-vdW": 1.41, "RPBE": 1.84, "range": "0.43 eV, 27% of their mean size (0.19 eV without RPBE)"}, "reaction_energy_eV": {"rev-vdW-DF2": 1.25, "r²SCAN+rVV10": 1.5, "optB88-vdW": 1.2, "RPBE": 1.52, "range": "0.32 eV, 23% of their mean size (0.30 eV without RPBE)", "signs": "agree"}, "rates": {"about": "By transition-state theory, at kT/h over the highest in free energy of the top and the two sides, with no tunnelling, diffusion or count of equivalent paths. Where two fragments meet, a constant is per site, and is to be multiplied by both coverages. The adsorbate's atoms vibrate harmonically on a rigid slab, with imaginary modes and those under 50 cm⁻¹ raised to that, which understates the entropy of what is loosely bound.", "°C": [200, 300, 400], "forward": {"rev-vdW-DF2_zero_point_change_to_the_top_eV": -0.05, "rev-vdW-DF2_prefactor_over_the_top_at_300_°C_per_s": "9.1e+11", "log10_rate_constant_per_s": {"rev-vdW-DF2": [-2.5, 0.1, 1.8], "r²SCAN+rVV10": [-4.6, -1.7, 0.4], "optB88-vdW": [-2.5, 0.1, 1.8], "RPBE": [-7.1, -3.8, -1.4], "range": [4.6, 3.9, 3.2], "range_without_RPBE": [2.1, 1.8, 1.4]}}, "backward": {"rev-vdW-DF2_zero_point_change_to_the_top_eV": -0.03, "rev-vdW-DF2_prefactor_over_the_top_at_300_°C_per_s": "1.0e+12", "log10_rate_constant_per_s": {"rev-vdW-DF2": [10.6, 10.9, 11.0], "r²SCAN+rVV10": [11.1, 11.3, 11.4], "optB88-vdW": [10.1, 10.4, 10.7], "RPBE": [8.9, 9.4, 9.8], "range": [2.2, 1.9, 1.6], "range_without_RPBE": [1.0, 0.9, 0.7]}}}, "in_rev-vdW-DF2": {"apart": {"Al(C2H5)*": "Al to 2 Al and 2 Ni", "Al*": "Al to 2 Al and 2 Ni", "C2H5*": "C to 1 Al"}, "along_the_path": {"before": {"eV_against_the_top_on_the_structures_mesh": -1.34, "parting_Al1–C2_Å": 1.97, "bonded": "Al to 2 Al and 2 Ni"}, "top": {"eV_against_the_top_on_the_structures_mesh": 0.0, "parting_Al1–C2_Å": 3.06, "bonded": "Al to 2 Al and 2 Ni; C to 1 Al"}, "after": {"eV_against_the_top_on_the_structures_mesh": -0.02, "parting_Al1–C2_Å": 3.3, "bonded": "Al to 2 Al and 2 Ni; C to 1 Al and 1 Ni"}}, "at_the_top": {"bonds_to_the_slab_Å": {"Al1–Ni(s)": [2.39, 2.41], "Al1–Al(s)": [2.77, 2.83], "C2–Al(s)": [2.1]}, "own_bonds_Å": {"C2–H3": 1.12, "C2–H4": 1.11, "C2–C5": 1.53, "C5–H6": 1.1, "C5–H7": 1.1, "C5–H8": 1.1}, "bader_charge_e": 0.05, "bader_charges_e": {"Al1": 0.73, "C2": -0.6, "H3": -0.02, "H4": -0.04, "C5": 0.02, "H6": -0.01, "H7": -0.01, "H8": -0.02}, "work_function_eV": {"clean": 4.89, "with_it": 4.47}, "d_band_centre_of_the_bonded_atoms_when_clean_eV": -1.53, "largest_move_of_a_slab_atom_Å": 0.15, "wavenumbers_cm-1": "33i 81 123 129 154 202 212 225 360 519 868 927 970 1140 1185 1345 1350 1423 1432 2718 2864 2902 2959 2967", "structure_Å": "Al1 0.00 0.00 1.82; C2 -2.71 1.41 2.04; H3 -3.83 1.41 1.94; H4 -2.51 0.45 2.55; C5 -2.30 2.59 2.92; H6 -2.77 2.54 3.92; H7 -2.60 3.55 2.46; H8 -1.21 2.64 3.07; Al(s) -1.83 1.34 0.13; Al(s) 1.65 -1.14 -0.09; Ni(s) 0.72 1.25 -0.09; Ni(s) -0.89 -1.09 -0.14"}}, "run_times": ["a search for a fragment's poses with the learned potential PET-MAD (72 atoms): 307 s on 16 vCPUs (Intel Xeon).", "a search for a step's saddles with the learned potential PET-MAD (72 atoms): 1,184 s on 16 vCPUs (AMD EPYC).", "rev-vdW-DF2 search for a saddle and its ends in our DFT code, with the learned potential PET-MAD choosing the steps (72 atoms): 384 s on 16 vCPUs (AMD EPYC).", "rev-vdW-DF2 relaxation of a slab in our DFT code (64 atoms): 23 s on 16 vCPUs (AMD EPYC).", "rev-vdW-DF2 single point on a slab in our DFT code, with a search for lower electronic states, 3 runs (64 to 72 atoms): 12 to 236 s each on 16 vCPUs (AMD EPYC).", "r²SCAN+rVV10 single point on a slab in our DFT code, with a search for lower electronic states, 2 runs (64 to 72 atoms): 68 to 128 s each on 16 vCPUs (AMD EPYC).", "optB88-vdW single point on a slab in our DFT code, with a search for lower electronic states, 2 runs (64 to 72 atoms): 25 to 38 s each on 16 vCPUs (AMD EPYC).", "RPBE single point on a slab in our DFT code, with a search for lower electronic states, 2 runs (64 to 72 atoms): 17 to 29 s each on 16 vCPUs (AMD EPYC).", "searches for saddles and their ends with a learned potential, and not DFT (72 atoms): 21 s on one shared H100.", "rev-vdW-DF2 force constants of an adsorbate by finite differences in our DFT code, 2 runs (72 atoms): 190 to 235 s each on 16 vCPUs (AMD EPYC)."]}